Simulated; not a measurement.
{"formula": "TiRhGa3", "space_group": "Pm-3m", "property": "a calculation that gave no result", "of": {"calculation": "small strains"}, "method": {"name": "small strains, for the crystal as relaxed in r²SCAN", "program": "The DFT code for the ground state"}, "notes": ["The remaining notes are on the crystal's structure and ground state.", "r²SCAN can give a metal moments that are too large, or that the real one lacks, and can choose the wrong order."], "structure": {"cell": {"a": 6.106}, "sites": [["Ti", "3c", 0, 0.5, 0.5], ["Rh", "3d", 0.5, 0, 0], ["Ga", "1b", 0.5, 0.5, 0.5], ["Ga", "8g", 0.2231, 0.2231, 0.2231]], "relaxed_in": "r²SCAN", "starting_structure": "a calculated one from the Alexandria database"}, "ground_state": {"method": "r²SCAN", "program": "dft", "energy_above_hull_meV_per_atom": 68, "magnetic_order": "antiferromagnetic"}, "notes_on_the_results": {"notes": ["A strained cell's electrons did not reach self-consistency."]}, "run_times": {"this_calculation": ["r²SCAN relaxation in a fixed cell for the elastic constants (30 atoms, 500 k-points, spin-polarised, 9 steps): 4.9 min on 16 vCPUs (AMD EPYC).", "r²SCAN relaxation in a fixed cell for the elastic constants, with its SCF unconverged, 4 runs (30 atoms, 500 k-points, spin-polarised, 5 steps): 2.3 to 6.4 h each on 16 vCPUs (Intel Xeon), summing to 16 h.", "Together these used 257 vCPU-hours."]}}